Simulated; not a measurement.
{"formula": "Cu2In2Te3S", "space_group": "C2", "property": "band gap under pressure", "method": {"name": "r²SCAN+rVV10, from cells of slightly less and more volume with the shape and atoms relaxed, at 0 K", "program": "dft", "known_error": "In our tests of r²SCAN on nine mostly stiff crystals without moments, the gap's dE/d ln V was on average 1.0 eV from the measured one and its dE/dP 7 meV per GPa, though a soft crystal's error per GPa can be many times that."}, "notes": ["The remaining notes are on the crystal's structure and ground state.", "The ground state's two gaps alone don't show whether spin–orbit coupling has inverted the bands.", "r²SCAN+rVV10 puts Cu's and Ag's filled d levels too high, so such a compound's gap is typically 0.6 to 1.1 eV too narrow, and can close.", "With spin–orbit coupling a gap in r²SCAN+rVV10 is usually too narrow, unless the bands are inverted, so it needn't be nearer the real one than the gap without."], "caution": "Some of these results are doubtful; see the notes after them.", "values": {"gap_slope_with_pressure_meV_per_GPa": 50.5, "gap_slope_with_log_volume_eV": -2.88, "least_direct_gap_slope_with_log_volume_eV": -2.88, "hydrostatic_bulk_modulus_GPa": 57.1}, "structure": {"cell": {"a": 13.473, "b": 6.014, "c": 6.04, "beta": 116.6}, "sites": [["Cu", "4c", 0.1131, 0, 0.8351], ["In", "4c", 0.1203, 0.4564, 0.3844], ["Te", "2a", 0, 0.759, 0], ["Te", "4c", 0.2492, 0.7257, 0.7884], ["S", "2b", 0, 0.2036, 0.5]], "relaxed_in": "r²SCAN+rVV10", "starting_structure": "a calculated one from the Open Quantum Materials Database"}, "ground_state": {"method": "r²SCAN+rVV10", "program": "dft", "energy_above_hull_meV_per_atom": 20, "band_gap_eV": 0.43, "band_gap_with_spin_orbit_eV": 0.31, "magnetic_order": "none"}, "notes_on_the_results": {"notes": ["With 2% less and more volume (steps of 0.02 in ln V), and the shape and atoms relaxed, the pressure changes by +1.20 and −1.09 GPa, which is a bulk modulus of 57.1 GPa. Each 1% of volume changes a by 0.34%, b by 0.33% and c by 0.32%, and the angles too.", "The r²SCAN+rVV10 gap changes by +58 meV when squeezed and by −57 meV when stretched, so dE/d ln V is −2.88 eV and dE/dP is 50.5 meV per GPa.", "The gap stays direct, so the least direct gap has nearly the same slope.", "Spin–orbit coupling may invert the bands, and these values, which leave it out, could then be far off."]}, "run_times": {"this_property": ["r²SCAN+rVV10 relaxation in a fixed cell, 7 runs (8 atoms, 200 k-points): from 9 s (1 step) to 24 s (4 steps) on 16 vCPUs, summing to 1.9 min.", "r²SCAN+rVV10 single point with band energies, 2 runs (8 atoms): 7 s (120 k-points, bands at 48 k-points) and 10 s (96 k-points, bands at 58 k-points) on 16 vCPUs (AMD EPYC).", "r²SCAN+rVV10 single point with band energies (8 atoms, 96 k-points, bands at 48 k-points): 15 s on 4 vCPUs (AMD EPYC).", "Together these used 36 vCPU-minutes."]}}